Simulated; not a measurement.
{"formula": "K3NaZn2Ge2", "space_group": "Pm", "property": "refractive index and optical absorption", "method": {"name": "r²SCAN by independent particles, moved to HSE06's gap, without excitons, local fields, phonons or spin–orbit coupling", "program": "dft", "known_error": "In our tests on 54 crystals with direct gaps over 1.2 eV, it missed the refractive index measured below the gap by 3% on average, while Abbe numbers were about a quarter too high, and absorption near the edge was often only half the measured."}, "notes": ["Coordinates of k are in the reciprocal axes of the conventional cell."], "caution": "The crystal's structure or ground state is in some doubt; see the notes after the results.", "structure": {"cell": {"a": 6.306, "b": 5.859, "c": 6.537, "beta": 105.01}, "sites": [["K", "1a", 0, 0, 0], ["K", "1a", 0.3571, 0, 0.678], ["K", "1b", 0.0809, 0.5, 0.3782], ["Na", "1b", 0.7177, 0.5, 0.6977], ["Zn", "2c", 0.5474, 0.247, 0.2037], ["Ge", "1a", 0.7889, 0, 0.4517], ["Ge", "1b", 0.332, 0.5, 0.9422]], "relaxed_in": "r²SCAN", "starting_structure": "a calculated one from the Open Quantum Materials Database"}, "values": {"refractive_index_at_long_wavelengths": 3.13, "electronic_permittivity": 9.81, "refractive_index_at_589_nm": 4.56, "refractive_index_at_589_nm_by_polarisation": {"at 35° from a": 3.65, "along b": 5.01, "at 50° from c": 4.93}, "birefringence_at_long_wavelengths": 0.655, "birefringence_at_589_nm": 1.362, "abbe_number": null, "onset_of_direct_absorption_at_1_per_μm_eV": 1.01, "onset_above_band_gap_eV": 0.44, "onset_of_direct_absorption_at_10_per_μm_eV": 1.91, "direct_absorption_at_589_nm_per_μm": 29, "efficiency_of_an_ideal_solar_cell_0.5_μm_thick_by_direct_absorption_percent": 12.9}, "ground_state": {"method": "r²SCAN", "program": "dft", "energy_above_hull_meV_per_atom": 15, "magnetic_order": "none"}, "notes_on_the_results": {"notes": ["Every transition is moved up by 0.22 eV, which makes the least direct gap 0.99 eV, as in HSE06. The band gap in HSE06 is 0.57 eV, and without phonons nothing is absorbed between the two.", "The transition across r²SCAN's least direct gap, at a point near k = (0.34, 0, −0.56), is weak: its Kane energy 2|p|²/m is 0.23 eV, as a mean over polarisations. The first transition at that point whose mean Kane energy is 1 eV or more lies 1.70 eV higher.", "Some polarisation reaches 1 per μm at 0.99 eV, and at 1.18 eV all of them do, a spread of 0.19 eV. The first polarisation lies at 25° from c and the last along b, 90° apart.", "Up to 8 eV, the mean ε₂, smoothed by 0.1 eV, has peaks of 2.0 at 1.2 eV, 18 at 2.4 eV and 5.2 at 5.4 eV.", "Light of 589 nm lies above the direct gap, so the index there is the real part of a complex one, which we haven't tested and which can change fast with the wavelength. The mean index doesn't rise from 656 nm to 486, where it is 4.36 and 3.20, so it has no Abbe number.", "Sunlight (AM1.5G) offers 63.6 mA/cm² above the band gap of 0.57 eV, of which a film 500 nm thick on a mirror, with no reflection at its front, absorbs 46.8 by direct transitions. With only the radiative loss of a perfect absorber with that gap, a film's efficiency would be 12.9%. With so indirect a gap a real film also absorbs with a phonon's help, as silicon does, and could be far more efficient.", "The onsets share the error of HSE06's gap. In our tests on 27 semiconductors to which it gave under 1 eV, HSE06 missed the measured gap by 0.2 eV on average.", "The remaining notes are on the crystal's structure and ground state.", "In r²SCAN, a gap as narrow as this crystal's is often half the real one, or less."]}, "run_times": {"this_property": ["HSE06 single point with band energies (8 atoms, 80 k-points, bands at 5 k-points): 37 s on 16 vCPUs (Intel Xeon).", "r²SCAN single point with independent-particle optics (8 atoms, 150 k-points, 75-point k-mesh for the optics, 86 bands, k·p interpolation between the k-points): 31 s on 4 vCPUs (AMD EPYC).", "r²SCAN single point with independent-particle optics (8 atoms, 150 k-points, 1 k-point for the optics, 14 empty bands): 20 s on 4 vCPUs (AMD EPYC).", "Together these used 13 vCPU-minutes."]}}